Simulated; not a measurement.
{"formula": "Bi3(TeO6)(BO3)", "space_group": "P6_3", "property": "the gap and the moments in a hybrid functional", "method": {"name": "a hybrid functional, starting from the crystal as relaxed in r²SCAN", "program": "dft", "settings": {"hybrid": "PBE0"}, "run_in": "PBE0", "as_run": ["The DFT code calculated the crystal as relaxed in r²SCAN, with no atom moved, in PBE0, which has 25% exact exchange at every range, with the rest of exchange and correlation from PBE."], "in_general": "Bands and any moments are made self-consistent in the hybrid from the ground state's magnetic order, with atoms held and without spin–orbit coupling. The less a crystal screens, the more exact exchange it needs. In our tests against 125 nonmagnetic solids' measured gaps, HSE06 was mostly nearer where PBE0 gave under 5 eV, which averaged 0.5 too wide. PBE0 was nearer above. Beyond 6.5 eV both fell short. The DFT code gives the levels and the moments, and our own scripts find the band edges among them.", "caveats": ["Spin–orbit coupling, which is left out, may narrow this gap. In our tests on 266 insulators with bismuth, pooled over methods from PBE and r²SCAN to hybrids and G₀W₀, it took 0.45 eV off the gap in the median, and up to 1.7."]}, "notes": ["The DFT code calculated the crystal as relaxed in r²SCAN, with no atom moved, in PBE0, which has 25% exact exchange at every range, with the rest of exchange and correlation from PBE."], "structure": {"cell": {"a": 8.798, "c": 5.87}, "sites": [["Bi", "6c", 0.0491, 0.3466, 0], ["B", "2a", 0, 0, 0.1851], ["Te", "2b", "1/3", "2/3", 0.5275], ["O", "6c", 0.079, 0.1799, 0.6798], ["O", "6c", 0.1249, 0.5842, 0.7161], ["O", "6c", 0.2141, 0.7538, 0.3395]], "relaxed_in": "r²SCAN", "starting_structure": "a measured one from the Crystallography Open Database"}, "values": {"band_gap_by_PBE0_in_eV": 4.73}, "notes_on_the_results": {"notes": ["Band gap (PBE0): 4.73 eV, indirect, from a point near k = (0, 0, 0.16) to Γ. At their nearest, the two edges' k-points lie 0.17 Å⁻¹ apart. The least direct gap is 4.84 eV, at a point near k = (0, 0, 0.1). Spin–orbit coupling, which is left out, may narrow this gap. In our tests on 266 insulators with bismuth, pooled over methods from PBE and r²SCAN to hybrids and G₀W₀, it took 0.45 eV off the gap in the median, and up to 1.7. r²SCAN's own gap is 3.33 eV, and its least direct gap is 3.43 eV. Here k is in the reciprocal axes of the conventional cell."]}, "run_times": {"this_calculation": ["PBE0 single point with band energies (28 atoms, 36 k-points, bands at 6 k-points): 1.7 min on 16 vCPUs (Intel Xeon)."]}}